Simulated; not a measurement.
{"series": "Capture at the (+1/0) level of F_O in bixbyite In₂O₃, alone and with a neighbouring defect", "what_changes": "the neighbour", "about": "These values are gathered from the members' own records, and the series may have further members that aren't given here. A pair of members is compared in the methods that have both. The methods disagree on it if two put it in opposite orders, each by more than any stated margin, and it's otherwise too close to tell if one is within that margin. Signs are counted likewise. A percentage is null where the mean size is within the margin. Agreement between methods doesn't show that they're right.", "quantities": [{"quantity": "the level above the valence band, in eV", "methods_and_checks": ["DFT, in supercells of 120 to 224 sites, with the screened hybrid HSE06, r²SCAN with 1/ε∞ of exact exchange (DD-r²SCAN), the middle-range hybrid HISS and plain r²SCAN. Each has its own band edges and its own curves, along the line between the two charges' minima. A small v is a vacancy. HSE06's levels passed their lab check, missing 55 measured ones, mostly in Si, Ge and GaN, by 0.13 eV on average (10% of the gap), while HISS's and r²SCAN's failed it. HSE06's differences within a host missed by 0.14 eV, nearly their own mean size, its only three in oxides were about 0.4 eV too shallow, and no gate oxide or silicon nitride was checked."], "members": [{"member": "F_O–v_In", "note": "It lies on site 2 of In's 2 kinds (6 O at a mean 2.19 Å in the crystal). 0 is never the stable charge. Its own record has further notes.", "HSE06": 1.88, "DD-r²SCAN": 2.33, "HISS": 2.36, "r²SCAN": 1.06}, {"member": "F_O–F_i", "note": "Its own record has further notes.", "HSE06": 0.32}, {"member": "F_O–Mg_In", "note": "It lies on site 1 of In's 2 kinds (6 O at a mean 2.18 Å in the crystal). Its own record has further notes.", "HSE06": 0.37, "DD-r²SCAN": 0.91, "HISS": 0.87}, {"member": "F_O–Zn_In", "note": "It lies on site 2 of In's 2 kinds (6 O at a mean 2.19 Å in the crystal). Its own record has further notes.", "HSE06": 0.5, "DD-r²SCAN": 0.97, "HISS": 0.89}]}, {"quantity": "the mean of the two charges' relaxation energies, in eV", "methods_and_checks": ["DFT, in supercells of 120 to 224 sites, with the screened hybrid HSE06, r²SCAN with 1/ε∞ of exact exchange (DD-r²SCAN), the middle-range hybrid HISS and plain r²SCAN. Each has its own band edges and its own curves, along the line between the two charges' minima. A small v is a vacancy. These missed their lab check: 20 in HSE06, mostly in GaN, were too large by 0.17 eV on average (53% of their mean), as an offset and not a factor, though changes within a host were good to 28%."], "members": [{"member": "F_O–v_In", "note": "It lies on site 2 of In's 2 kinds (6 O at a mean 2.19 Å in the crystal). 0 is never the stable charge. Its own record has further notes.", "HSE06": 1.43, "DD-r²SCAN": 1.52, "HISS": 1.61, "r²SCAN": 1.1}, {"member": "F_O–F_i", "note": "Its own record has further notes. HSE06's rests on an extended curve.", "HSE06": 0.96}, {"member": "F_O–Mg_In", "note": "It lies on site 1 of In's 2 kinds (6 O at a mean 2.18 Å in the crystal). Its own record has further notes. HSE06's, DD-r²SCAN's and HISS's rest on an extended curve.", "HSE06": 0.98, "DD-r²SCAN": 1.19, "HISS": 1.35}, {"member": "F_O–Zn_In", "note": "It lies on site 2 of In's 2 kinds (6 O at a mean 2.19 Å in the crystal). Its own record has further notes. r²SCAN's rests on an extended curve.", "HSE06": 0.81, "DD-r²SCAN": 1.06, "HISS": 1.22, "r²SCAN": 0.48}], "agreement": {"margin": 0.03, "all methods": {"on_each_member's_sign": {"agree": 3, "disagree": 0}, "on_each_pair's_order": {"agree": 3, "disagree": 0}}, "DD-r²SCAN against HSE06": {"on_each_member's_sign": {"agree": 3, "disagree": 0}, "on_each_pair's_order": {"agree": 3, "disagree": 0}, "mean_difference": 0.183, "mean_absolute_difference_as_percent_of_the_mean_size": 17.1, "mean_absolute_difference_in_changes_between_members_as_percent_of_their_mean_size": 25.8}, "HISS against HSE06": {"on_each_member's_sign": {"agree": 3, "disagree": 0}, "on_each_pair's_order": {"agree": 3, "disagree": 0}, "mean_difference": 0.32, "mean_absolute_difference_as_percent_of_the_mean_size": 29.8, "mean_absolute_difference_in_changes_between_members_as_percent_of_their_mean_size": 37.1}, "r²SCAN against HSE06": {"on_each_member's_sign": {"agree": 2, "disagree": 0}, "on_each_pair's_order": {"agree": 1, "disagree": 0}, "mean_absolute_difference_as_percent_of_the_mean_size": 29.5, "mean_absolute_difference_in_changes_between_members_as_percent_of_their_mean_size": 0.0}}}, {"quantity": "the classical barrier to capturing an electron, in eV, where the level is in the gap and the curves give one under 2.5", "methods_and_checks": ["DFT, in supercells of 120 to 224 sites, with the screened hybrid HSE06, r²SCAN with 1/ε∞ of exact exchange (DD-r²SCAN), the middle-range hybrid HISS and plain r²SCAN. Each has its own band edges and its own curves, along the line between the two charges' minima. A small v is a vacancy. These missed their lab check: half of 16 in HSE06 were 0.12 to 2.3 eV where the measured activation energy is under 0.09, so a high one doesn't show that the real capture is slow."], "members": [{"member": "F_O–v_In", "note": "It lies on site 2 of In's 2 kinds (6 O at a mean 2.19 Å in the crystal). 0 is never the stable charge. Its own record has further notes.", "DD-r²SCAN": 0.02, "HISS": 0.03, "r²SCAN": 0.09}, {"member": "F_O–F_i", "note": "Its own record has further notes."}, {"member": "F_O–Mg_In", "note": "It lies on site 1 of In's 2 kinds (6 O at a mean 2.18 Å in the crystal). Its own record has further notes."}, {"member": "F_O–Zn_In", "note": "It lies on site 2 of In's 2 kinds (6 O at a mean 2.19 Å in the crystal). Its own record has further notes."}]}, {"quantity": "the classical barrier to capturing a hole, in eV, where the level is in the gap and the curves give one under 2.5", "methods_and_checks": ["DFT, in supercells of 120 to 224 sites, with the screened hybrid HSE06, r²SCAN with 1/ε∞ of exact exchange (DD-r²SCAN), the middle-range hybrid HISS and plain r²SCAN. Each has its own band edges and its own curves, along the line between the two charges' minima. A small v is a vacancy. These missed their lab check: half of 16 in HSE06 were 0.12 to 2.3 eV where the measured activation energy is under 0.09, so a high one doesn't show that the real capture is slow."], "members": [{"member": "F_O–v_In", "note": "It lies on site 2 of In's 2 kinds (6 O at a mean 2.19 Å in the crystal). 0 is never the stable charge. Its own record has further notes. HSE06's, DD-r²SCAN's and r²SCAN's rest on an extended curve.", "HSE06": 0.05, "r²SCAN": 0.0}, {"member": "F_O–F_i", "note": "Its own record has further notes. HSE06's rests on an extended curve.", "HSE06": 0.08}, {"member": "F_O–Mg_In", "note": "It lies on site 1 of In's 2 kinds (6 O at a mean 2.18 Å in the crystal). Its own record has further notes. HSE06's, DD-r²SCAN's and HISS's rest on an extended curve.", "HSE06": 0.06, "DD-r²SCAN": 0.0, "HISS": 0.03}, {"member": "F_O–Zn_In", "note": "It lies on site 2 of In's 2 kinds (6 O at a mean 2.19 Å in the crystal). Its own record has further notes. r²SCAN's rests on an extended curve. In DD-r²SCAN the carrier moves to other atoms on the way to the valence band, and the curves follow it.", "HSE06": 0.01, "DD-r²SCAN": 0.04, "HISS": 0.0, "r²SCAN": 0.03}]}]}